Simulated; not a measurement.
{"formula": "Li3FeN2", "space_group": "Ibam", "property": "pair of antisites", "of": {"defect": "Fe and Li on each other's sites", "charge": 0}, "method": {"name": "r²SCAN supercell, relaxed in a fixed cell", "program": "dft", "known_error": "It wasn't checked against measurement; in our tests larger cells changed it by up to 0.52 eV, and may change it by more where the two atoms aren't neighbours or leave their sites."}, "notes": ["Two nearby atoms of unlike elements, from among Fe and Li, were exchanged in an antiferromagnetic supercell of 120 atoms that repeats every 10.7 Å, and all atoms were relaxed in the fixed cell.", "Only the neutral defect was calculated, though in a crystal with a gap a charged one may cost less.", "An element's sites are numbered in the order in which the structure lists them.", "The remaining notes are on the crystal's structure and ground state.", "r²SCAN can choose the wrong magnetic order, or give one to a crystal that really has none."], "caution": "The crystal's structure or ground state is in some doubt; see the notes after the results.", "structure": {"cell": {"a": 4.828, "b": 9.579, "c": 4.758}, "sites": [["Li", "4a", 0, 0, 0.25], ["Li", "8g", 0, 0.2409, 0.25], ["Fe", "4b", 0.5, 0, 0.25], ["N", "8j", 0.2253, 0.3851, 0]], "relaxed_in": "r²SCAN", "starting_structure": "a calculated one from the Materials Project"}, "values": {"energy_to_exchange_two_nearby_atoms_eV": 1.15}, "ground_state": {"method": "r²SCAN", "program": "dft", "energy_above_hull_meV_per_atom": 0, "magnetic_order": "antiferromagnetic"}, "notes_on_the_results": {"notes": ["The cheapest pair is Fe–Li1 (2.41 Å), whose exchange takes 1.15 eV.", "The mean distance to the atoms that were nearest to each site goes from 1.95 to 2.04 Å with Li on Fe's site (4 N) and from 2.17 to 2.14 Å with Fe on Li1's site (2 Li and 4 N, which end at 1.92 to 2.43 Å). Those atoms are each site's nearest before the swap, and needn't be so afterwards.", "The exchanged atoms' moments: Fe +3.2 μB, against +3.0 on its own site. Each is counted in a sphere whose size follows the atom's shortest bond, so part of a change can come from that. The crystal's gap in r²SCAN is 1.74 eV, and the swap leaves 1.0 empty states in it, about 1.2 eV above the valence band. Further empty levels lie down to about 0.2 eV under the conduction band, and its filled levels lie up to about 0.1 eV above the valence band.", "A learned potential (PET-OMat) gave DFT its first guesses, and found no other low minimum by pushing the atoms around this pair, leaving aside any in which it goes back. Also relaxed: Fe–Li2 (2.48 Å), 0.08 eV higher.", "The remaining notes are on the crystal's structure and ground state.", "The crystal's relaxation began in space group C2/m with 12 atoms in the primitive cell, and ended within 0.03 Å of the higher symmetry of space group Ibam.", "Without a U, the gap in r²SCAN of a compound with moments on an open d shell can be several times too narrow."]}, "run_times": {"this_property": ["The learned potential PET-OMat, relaxations of a supercell with an antisite pair (120 atoms, 2 defect positions): 34 s on 16 vCPUs (Intel Xeon).", "r²SCAN relaxation in a fixed cell, 3 runs (120 atoms, 8 k-points, spin-polarised): from 6 s to 6 s (both of those: 5 steps) on one H100 GPU, summing to 18 s.", "r²SCAN single point, 4 runs (spin-polarised): from 29 s (24 atoms, 90 k-points) to 4.9 min (120 atoms, 8 k-points) on 4 vCPUs, summing to 8.5 min.", "r²SCAN single point, 2 runs (120 atoms, 18 k-points, spin-polarised): 76 s to 3.3 min each on 16 vCPUs.", "Together these used 1.9 vCPU-hours and 18 s of an H100.", "Its runs, timed or not, include those on the perfect crystal."]}}